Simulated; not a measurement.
{"formula": "Cu2MgSiSe2S2", "space_group": "C2", "property": "spontaneous polarisation and its reversal", "method": {"name": "r²SCAN, with a search for a non-polar structure from which the Berry phase could be followed, at 0 K", "program": "The DFT code, with our own scripts for that search", "known_error": "The error of these figures isn't known, since our tests against measurement counted no such run."}, "notes": ["Of six far references that were found, DFT was given only the two that a learned potential, PET-OMat, chose after relaxing each itself. No value here is the potential's.", "References were sought only in the crystal's primitive cell. An antipolar order that needs a larger cell wasn't tried, and could lie far lower, even below the crystal.", "The search can miss a real ferroelectric, as in our tests it did NaNO₂, which reverses by turning its groups.", "The remaining notes are on the crystal's structure and ground state.", "r²SCAN puts Cu's and Ag's filled d levels too high, so such a compound's gap is typically 0.6 to 1.1 eV too narrow, and can close."], "caution": "Some of these results are doubtful; see the notes after them.", "structure": {"cell": {"a": 11.84, "b": 5.529, "c": 5.541, "beta": 117.09}, "sites": [["Cu", "4c", 0.2504, 0, 0.2787], ["Mg", "2a", 0, 0.5118, 0], ["Si", "2b", 0, 0.9853, 0.5], ["Se", "4c", 0.1303, 0.2221, 0.8578], ["S", "4c", 0.1239, 0.7693, 0.3985]], "relaxed_in": "r²SCAN", "starting_structure": "a calculated one from the Open Quantum Materials Database"}, "values": {"spontaneous_polarisation_μC_per_cm2": null, "switching_barrier_upper_bound_meV_per_atom": null, "polar_well_depth_upper_bound_meV_per_atom": null, "ideal_switching_field_upper_bound_MV_per_cm": null}, "ground_state": {"method": "r²SCAN", "program": "dft", "energy_above_hull_meV_per_atom": 22, "magnetic_order": "none"}, "notes_on_the_results": {"notes": ["This run failed a check, so its figures are only in these notes, as calculated, and aren't given as values. The non-polar structure that was found is so distant that, without a firm path to it, it says little of the polar well.", "No polarisation or barrier is given. The reference is a non-polar structure halfway to the reversed crystal, but it has no gap, or one under 0.15 eV, in r²SCAN (whose gaps are usually too narrow). Each atom is taken straight to a nearby place of its kind in the reversed copy, so routes on which a group turns far, and most on which layers slide, aren't tried.", "Relaxed with its symmetry held, the reference has space group Immm, and came out 769 meV per atom above the crystal.", "With its own axes and origin, it has a = 4.591 Å, b = 4.833 Å and c = 12.752 Å, with Cu at 4i (0, 0, 0.245), Mg at 2a (0, 0, 0), Si at 2c (0.5, 0.5, 0), Se at 4j (0.5, 0, 0.3362) and S at 4j (0.5, 0, 0.0862).", "Another reference, in space group Immm, lies 830 meV per atom above the crystal. It gives no polarisation, since it has no gap, or one under 0.15 eV, in r²SCAN (whose gaps are usually too narrow).", "The reference lies so high that it says little of how firmly the crystal is polar, and no depth is given for the polar well.", "The search found only far references, which take a large shear, or a shift of over 1.2 Å for some atom or 0.56 Å as a root mean square. A real crystal may well not switch by so long a route."]}, "run_times": {"this_property": ["The learned potential PET-OMat, screening of polarisation-switching paths (8 atoms, 6 paths): 19 s on 4 vCPUs (Intel Xeon).", "r²SCAN relaxation, 2 runs (8 atoms, 64 k-points): 18 s (14 steps) and 18 s (12 steps) on 4 vCPUs (Intel Xeon).", "r²SCAN relaxation, 4 runs (8 atoms): from 8 s (256 k-points, 6 steps) to 17 s (648 k-points, 7 steps) on 16 vCPUs (AMD EPYC), summing to 49 s.", "r²SCAN single point (8 atoms, 560 k-points): 14 s on 4 vCPUs (Intel Xeon).", "Together these used 18 vCPU-minutes."]}}